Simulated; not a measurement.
{"formula": "CrC", "space_group": "P-6m2", "property": "orbital make-up of the electronic states", "method": {"name": "r²SCAN, with Löwdin's projections of the states", "program": "our DFT code", "known_error": "In our tests on 61 crystals, our DFT code and VASP agreed within 0.05 eV on a centre and 1 point on a share nine times in ten, but another choice of orbitals often changes a share by 10 to 60% of itself, and typically moves a centre by 0.1 eV, or by 0.3 for an early metal's d and 0.7 for a metal's p."}, "notes": ["Our DFT code projects the states on free atoms' orbitals, made orthogonal by Löwdin's method, and our own script averages over energy, so counts and shares are approximate.", "A shell's centre is the mean energy of the middle 80% of its filled states, over all its element's atoms, and its marks are the means around their 10% and 90% points. Its count includes its share of the bonds, so a formally empty shell has one too.", "Energies are from the Fermi level, and states are counted down to −17 eV. A shell may have gaps between its marks, so its centre is a mean and needn't be a level. Weight in a distant band can pull a mark far out, and the centre too.", "Densities of states are of both spins, and are converged to about 5%, except beside narrow peaks and in dips. Those at the Fermi level are averaged over about 0.1 eV, so beside a steep edge they take in its tail.", "The rest of the states lies in shells that aren't named, such as most elements' outer s, or in no orbital, as between the atoms. Most metals' empty p shells aren't projected on, so their neighbours' counts and shares take in part of that weight.", "The remaining notes are on the crystal's structure and ground state.", "r²SCAN puts the magnetic metals Cr, Fe and Co too low in energy beside many of their compounds, so one that has been made can seem unstable, most of all where that element is among its competing phases."], "values": {"filled_shells": {"Cr 3d": {"electrons_per_atom": 5.0, "centre_eV": -2.77, "lower_mark_eV": -7.8, "upper_mark_eV": -0.6}, "C 2p": {"electrons_per_atom": 3.1, "centre_eV": -3.94, "lower_mark_eV": -6.7, "upper_mark_eV": -1.6}}, "states_at_the_fermi_level_per_eV_per_atom": 0.3, "mean_states_per_eV_per_atom_in_ranges_from_the_fermi_level": {"−1.5 to 0 eV": 0.67, "−0.3 to 0 eV": 0.35, "0 to 0.3 eV": 0.26, "0 to 1.5 eV": 0.42}, "shares_at_the_fermi_level_percent": {"Cr 3d": 81, "C 2p": 17, "the rest": 3}, "states_at_the_fermi_level_per_eV_per_atom_of_its_element": {"Cr 3d": 0.48, "C 2p": 0.1}}, "structure": {"cell": {"a": 2.694, "c": 2.604}, "sites": [["Cr", "1a", 0, 0, 0], ["C", "1d", "1/3", "2/3", 0.5]], "relaxed_in": "r²SCAN", "starting_structure": "a calculated one from the Alexandria database"}, "ground_state": {"method": "r²SCAN", "program": "our DFT code", "energy_above_hull_meV_per_atom": 89, "magnetic_order": "none"}, "notes_on_the_results": {"notes": ["Within 1.5 eV of the Fermi level the density of states, per eV and atom and averaged over about 0.1 eV, is highest (1.34) at −1.00 eV. It stays above half of that from −1.18 to −0.48 eV. Within 1.5 eV of the Fermi level it is lowest (0.084) at the lower end of that range."]}, "run_times": {"this_property": ["Our DFT code, r²SCAN single point with density of states (2 atoms, 3,150 k-points, 19,600-point k-mesh for the density of states): 9 s on 4 vCPUs (AMD EPYC)."]}}